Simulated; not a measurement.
{"formula": "CdZnTe2", "space_group": "P3m1", "property": "electronic permittivity and Born charges", "method": {"name": "HSE06 perturbation theory, with the ions held, on the structure from r²SCAN+rVV10", "program": "dft", "known_error": "In our tests of HSE06 on 19 crystals without moments, the electronic permittivity was typically 2% from the measured one, and at worst 35% too low."}, "notes": ["The indices and the reflectance, at normal incidence, hold well below the gap and above the vibrations, and the polarisability is by Clausius and Mossotti's relation. A single permittivity is a mean over directions, and the single index and the reflectance follow from the mean electronic permittivity. The principal indices are listed lowest first, and the birefringence is their spread.", "Tensors have x along a and y in the plane of a and b, and a Born tensor is that of the atom at its site's listed position, with a row for each direction of the field. An element's sites are numbered in the structure's order.", "The structure's stability wasn't tested in HSE06.", "The values leave out spin–orbit coupling.", "The remaining notes are on the crystal's structure and ground state.", "The gap in r²SCAN+rVV10 is typically 20 to 30% too narrow, by our tests.", "With spin–orbit coupling a gap in r²SCAN+rVV10 is usually too narrow, so it needn't be nearer the real one than the gap without."], "caution": "Some of these results are doubtful; see the notes after them.", "values": {"electronic_permittivity": 7.09, "refractive_index": 2.66, "principal_refractive_indices": [2.647, 2.647, 2.693], "birefringence": 0.046, "reflectance_below_the_gap": 0.206, "electronic_polarisability_Å3_per_formula_unit": 20.0, "electronic_permittivity_tensor": [[7.01, 0, 0], [0, 7.01, 0], [0, 0, 7.25]], "born_charges_e": [{"site": "Cd", "mean": 2.08, "tensor": [[1.98, 0, 0], [0, 1.98, 0], [0, 0, 2.26]]}, {"site": "Zn", "mean": 2.08}, {"site": "Te1", "mean": -2.07, "tensor": [[-2.12, 0, 0], [0, -2.12, 0], [0, 0, -1.97]]}, {"site": "Te2", "mean": -2.09, "tensor": [[-1.95, 0, 0], [0, -1.95, 0], [0, 0, -2.37]]}]}, "structure": {"cell": {"a": 4.434, "c": 7.355}, "sites": [["Cd", "1a", 0, 0, 0], ["Zn", "1b", "1/3", "2/3", 0.4924], ["Te", "1a", 0, 0, 0.3819], ["Te", "1b", "1/3", "2/3", 0.8508]], "relaxed_in": "r²SCAN+rVV10", "starting_structure": "a calculated one from the Alexandria database"}, "ground_state": {"method": "r²SCAN+rVV10", "program": "dft", "energy_above_hull_meV_per_atom": 25, "magnetic_order": "none"}, "notes_on_the_results": {"notes": ["Where the gap without exact exchange is narrow or closed, as it is here, HSE06's electronic permittivity can be far off.", "The remaining notes are on the crystal's structure and ground state.", "Another structure of this formula, one from the Materials Project in space group I-42d, lies 22 meV per atom below the crystal."]}, "run_times": {"this_property": ["HSE06 single point (4 atoms, 75 k-points): 9 s on 16 vCPUs (AMD EPYC).", "HSE06 DFPT permittivity and Born charges with their ground state (4 atoms, 75 k-points, 600-point k-mesh for the field's response in a reduced basis, 18-point k-mesh for the exact exchange in that response): 4.4 min on 32 vCPUs (AMD EPYC).", "Together these used 2.4 vCPU-hours."]}}